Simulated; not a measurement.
{"formula": "CsGdCdSe3", "space_group": "Cmcm", "property": "relaxed structure and ground state", "method": {"name": "r²SCAN+D4", "program": "dft", "in_general": "The crystal is relaxed with density functional theory in a plane-wave PAW code, using r²SCAN+D4, with spin. That is r²SCAN, a meta-GGA functional, with the D4 correction for dispersion forces. DFT starts from a learned potential's guess (PET-MAD or PET-OMat) where that lies near the starting structure, and from the starting structure too where the guess goes far. A few collinear magnetic orders are tried wherever a moment survives, and the relaxation keeps the starting symmetry unless such an order lowers it. All this is at 0 K, for perfectly ordered crystals, without zero-point energy, spin–orbit coupling or a Hubbard U. D4 adds an attraction between pairs of atoms, whose strength goes by their elements, their numbers of neighbours and their estimated charges, and a term for triples. For many elements the pairs' strength can change abruptly with the number of neighbours, which put steps of up to 40 meV per atom in the energies of their measured crystals as we scaled the cells. Such steps turned up with Be, Na, Mg, K, Ca, Cr, Mn, Fe, Co, Ni, Rb, Sr, Tc, Ru, Pd, In, Sn, Cs, Ba, Eu, Re, Os, Tl and Pb, though seldom with some of them. Smaller ones, of up to about 7 meV per atom, also turned up with some of the other elements, most often Mo and W."}, "notes": ["The dispersion term of r²SCAN+D4 can change abruptly with an atom's number of neighbours. As we scaled measured crystals' cells, this put steps of up to 5 meV per atom in the energies of some with Cs. We didn't check this crystal or its elements' references for such a step. One could make its cell and energy wrong."], "values": {"volume_Å3_per_atom": 31.95, "density_g_per_cm3": 5.54, "formation_energy_eV_per_atom": -1.588, "band_gap_eV": 2.53, "least_direct_gap_eV": 2.55, "magnetic_order": "antiferromagnetic", "net_spin_moment_μB_per_formula_unit": 0.0, "largest_atomic_spin_moment_μB": 6.99}, "structure": {"cell": {"a": 4.295, "b": 15.952, "c": 11.194}, "sites": [["Cs", "4c", 0, 0.2572, 0.25], ["Gd", "4a", 0, 0, 0], ["Cd", "4c", 0, 0.5415, 0.25], ["Se", "4c", 0, 0.9406, 0.25], ["Se", "8f", 0, 0.3797, 0.5469]], "relaxed_in": "r²SCAN+D4", "starting_structure": "a measured one from the Crystallography Open Database", "before_relaxation": {"space_group": "Cmcm", "cell": {"a": 4.278, "b": 15.832, "c": 11.155}, "sites": [["Cs", "4c", 0, 0.2577, 0.25], ["Gd", "4a", 0, 0, 0], ["Cd", "4c", 0, 0.5417, 0.25], ["Se", "4c", 0, 0.9404, 0.25], ["Se", "8f", 0, 0.3786, 0.5471]]}}, "measured": ["Measured at 153 K: a = 4.278 Å, b = 15.832 Å and c = 11.155 Å (Mitchell et al., Inorganic Chemistry, 2003; COD 4313792). The relaxed volume is 1.5% larger. In the measured cell, the relaxed fractional coordinates put every atom within 0.02 Å of its measured place."], "notes_on_the_results": {"notes": ["Relaxed CsGdCdSe₃: space group Cmcm, 12 atoms in the primitive cell, 31.95 Å³ per atom, 5.54 g/cm³", "Neighbours: Cs has 8 Se (2 at 3.63, 4 at 3.81 and 2 at 3.86 Å). Gd has 6 Se (4 at 2.93 and 2 at 2.95 Å) [GdSe₆ octahedron, angles 86 to 94°]. Cd has 4 Se (2 at 2.60 and 2 at 2.68 Å) [CdSe₄ tetrahedron, angles 106 to 122°]. Se1 has 2 Cd at 2.68 Å (106° apart), 2 Gd at 2.95 Å and 2 Cs at 3.63 Å. Se2 has 1 Cd at 2.60 Å, 2 Gd at 2.93 Å and 3 Cs (2 at 3.81 and 1 at 3.86 Å). The shortest Gd–Cd distance is 3.59 Å.", "Formation energy: −1.588 eV per atom, from bcc Cs (space group Im-3m), ferromagnetic hcp Gd (space group P6_3/mmc), hcp Cd (space group P6_3/mmc) and trigonal Se (space group P3_121).", "Magnetism: antiferromagnetic, with no net moment. Spins are opposed in all of the Gd–Gd pairs at 4.29 Å and in all at 5.60 Å. The spins form alternating (112) layers, 3.3 Å apart. The pairs that Se bridges at over 140° are Gd–Se–Gd at 5.60 Å (143°), all opposed. The moments within atomic spheres, whose radii are about 0.4 of each atom's shortest bond and so grow with it, are Gd ±6.99 μB.", "This is the lowest state found from nine collinear starts. On the structure relaxed from parallel spins, rougher runs with fewer k-points give the states these energies in meV per Gd, by the share of Gd–Gd pairs that are opposed: this order (all at 4.29 Å, all at 5.60 Å and half at 8.26 Å), −2.3; all at 4.29 Å, half at 5.60 Å and half at 8.26 Å, −1.9; all at 4.29 Å, none at 5.60 Å and half at 8.26 Å, −1.4; none at 4.29 Å, all at 5.60 Å and none at 8.26 Å, −1.0; parallel, 0. With the full k-points, and relaxed only where that promised a gain, this state lies 2.0 meV per Gd below parallel spins. This order promised next to none, so its structure is the one to which the parallel start relaxed. The list leaves out further states, from −1.0 up.", "Band gap (r²SCAN+D4): 2.53 eV, indirect. The least direct gap is 2.55 eV. That is in the zone of the magnetic cell, which is twice as large as the crystal's primitive cell and folds its bands."]}, "run_times": {"this_calculation": ["r²SCAN+D4 single point, 13 runs (spin-polarised): from 12 s (12 atoms, 20 k-points, light settings) to 28 s (24 atoms, 12 k-points, light settings) on 4 vCPUs (AMD EPYC), summing to 4.0 min.", "r²SCAN+D4 single point, 3 runs (spin-polarised): from 18 s (12 atoms, 144 k-points) to 49 s (24 atoms, 72 k-points) on 16 vCPUs, summing to 88 s.", "r²SCAN+D4 relaxation (12 atoms, 24 k-points, spin-polarised, 6 steps): 13 s on 16 vCPUs (AMD EPYC).", "r²SCAN+D4 single point with band energies, 2 runs (24 atoms, 72 k-points, spin-polarised): 1.9 min (bands at 40 k-points) and 4.2 min (bands at 62 k-points) on 16 vCPUs (Intel Xeon).", "Together these used 2.4 vCPU-hours."]}}